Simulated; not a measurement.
{"formula": "C26H28CdN4O8", "space_group": "P-1", "property": "electric field gradients and quadrupole couplings", "method": {"name": "r²SCAN+rVV10", "program": "dft", "known_error": "In our tests on 74 crystals, 83 quadrupole couplings of various elements lay typically 10% from the measured ones, and within 25% four times in five, though small ones can be far off."}, "notes": ["The gradients are for atoms at rest. Vzz is the tensor's principal value of largest size. A coupling is the size of eQVzz/h, for the isotope's tabulated quadrupole moment Q (Stone, IAEA, INDC(NDS)-0833, 2021). A site's number counts its element's sites in the structure's order.", "Our tests had no ²H, and no ¹⁴N in a molecule. Where water or a CH₃, NH₃ or NH₄ group turns, a measured coupling is an average, and can be far smaller.", "The remaining notes are on the crystal's structure and ground state.", "The gap in r²SCAN+rVV10 is typically 20 to 30% too narrow, by our tests."], "caution": "Some of these results are doubtful; see the notes after them.", "values": {"sites": {"N1": {"Vzz_1e21_V_per_m2": 4.6, "asymmetry": 0.92, "Vzz_axis": "at 38° to its shortest bond (to C)", "isotope": "14N", "quadrupole_coupling_size_MHz": 2.27, "highest_NQR_line_MHz": 2.23}, "N2": {"Vzz_1e21_V_per_m2": -5.16, "asymmetry": 0.46, "Vzz_axis": "at 89° to the line to its nearest atom, an H", "isotope": "14N", "quadrupole_coupling_size_MHz": 2.55, "highest_NQR_line_MHz": 2.21}, "H1": {"Vzz_1e21_V_per_m2": 2.53, "asymmetry": 0.06, "isotope": "2H", "quadrupole_coupling_size_MHz": 0.175, "highest_NQR_line_MHz": 0.134}, "H2": {"Vzz_1e21_V_per_m2": 2.66, "asymmetry": 0.08, "isotope": "2H", "quadrupole_coupling_size_MHz": 0.184, "highest_NQR_line_MHz": 0.142}, "H3": {"Vzz_1e21_V_per_m2": 2.88, "asymmetry": 0.07, "isotope": "2H", "quadrupole_coupling_size_MHz": 0.199, "highest_NQR_line_MHz": 0.152}, "H4": {"Vzz_1e21_V_per_m2": 2.55, "asymmetry": 0.08, "isotope": "2H", "quadrupole_coupling_size_MHz": 0.176, "highest_NQR_line_MHz": 0.136}, "H5": {"Vzz_1e21_V_per_m2": 2.88, "asymmetry": 0.04, "isotope": "2H", "quadrupole_coupling_size_MHz": 0.199, "highest_NQR_line_MHz": 0.151}, "H6": {"Vzz_1e21_V_per_m2": 2.92, "asymmetry": 0.08, "isotope": "2H", "quadrupole_coupling_size_MHz": 0.202, "highest_NQR_line_MHz": 0.155}, "H7": {"Vzz_1e21_V_per_m2": 2.77, "asymmetry": 0.08, "isotope": "2H", "quadrupole_coupling_size_MHz": 0.191, "highest_NQR_line_MHz": 0.147}, "H8": {"Vzz_1e21_V_per_m2": 2.65, "asymmetry": 0.09, "isotope": "2H", "quadrupole_coupling_size_MHz": 0.183, "highest_NQR_line_MHz": 0.141}, "H9": {"Vzz_1e21_V_per_m2": 3.04, "asymmetry": 0.15, "isotope": "2H", "quadrupole_coupling_size_MHz": 0.21, "highest_NQR_line_MHz": 0.165}, "H10": {"Vzz_1e21_V_per_m2": 3.02, "asymmetry": 0.15, "isotope": "2H", "quadrupole_coupling_size_MHz": 0.209, "highest_NQR_line_MHz": 0.164}, "H11": {"Vzz_1e21_V_per_m2": 3.66, "asymmetry": 0.12, "isotope": "2H", "quadrupole_coupling_size_MHz": 0.253, "highest_NQR_line_MHz": 0.197}, "H12": {"Vzz_1e21_V_per_m2": 2.88, "asymmetry": 0.05, "isotope": "2H", "quadrupole_coupling_size_MHz": 0.199, "highest_NQR_line_MHz": 0.152}, "H13": {"Vzz_1e21_V_per_m2": 2.9, "asymmetry": 0.07, "isotope": "2H", "quadrupole_coupling_size_MHz": 0.201, "highest_NQR_line_MHz": 0.154}, "H14": {"Vzz_1e21_V_per_m2": 2.93, "asymmetry": 0.08, "isotope": "2H", "quadrupole_coupling_size_MHz": 0.203, "highest_NQR_line_MHz": 0.156}, "Cd": {"Vzz_1e21_V_per_m2": -10.3, "asymmetry": 0.63}, "C1": {"Vzz_1e21_V_per_m2": 3.43, "asymmetry": 0.47}, "C2": {"Vzz_1e21_V_per_m2": -2.34, "asymmetry": 0.65}, "C3": {"Vzz_1e21_V_per_m2": 2.35, "asymmetry": 0.23}, "C4": {"Vzz_1e21_V_per_m2": -2.29, "asymmetry": 0.29}, "C5": {"Vzz_1e21_V_per_m2": 3.85, "asymmetry": 0.14}, "C6": {"Vzz_1e21_V_per_m2": 2.4, "asymmetry": 0.18}, "C7": {"Vzz_1e21_V_per_m2": -2.63, "asymmetry": 0.15}, "C8": {"Vzz_1e21_V_per_m2": 3.2, "asymmetry": 0.1}, "C9": {"Vzz_1e21_V_per_m2": 3.73, "asymmetry": 0.35}, "C10": {"Vzz_1e21_V_per_m2": 2.4, "asymmetry": 0.12}, "C11": {"Vzz_1e21_V_per_m2": 2.29, "asymmetry": 0.3}, "C12": {"Vzz_1e21_V_per_m2": 3.34, "asymmetry": 0.05}, "C13": {"Vzz_1e21_V_per_m2": 2.76, "asymmetry": 0.39}, "O1": {"Vzz_1e21_V_per_m2": -12.6, "asymmetry": 0.55, "isotope": "17O", "quadrupole_coupling_size_MHz": 7.79, "highest_NQR_line_MHz": 2.22}, "O2": {"Vzz_1e21_V_per_m2": -19.7, "asymmetry": 0.86, "isotope": "17O", "quadrupole_coupling_size_MHz": 12.2, "highest_NQR_line_MHz": 3.29}, "O3": {"Vzz_1e21_V_per_m2": -13.2, "asymmetry": 0.82, "isotope": "17O", "quadrupole_coupling_size_MHz": 8.16, "highest_NQR_line_MHz": 2.22}, "O4": {"Vzz_1e21_V_per_m2": -12.3, "asymmetry": 0.72, "isotope": "17O", "quadrupole_coupling_size_MHz": 7.64, "highest_NQR_line_MHz": 2.12}}}, "structure": {"cell": {"a": 7.337, "b": 8.698, "c": 11.028, "alpha": 95.07, "beta": 102.85, "gamma": 112.11}, "sites": [["N", "2i", 0.127, 0.2812, 0.994], ["N", "2i", 0.2772, 0.5604, 0.0555], ["H", "2i", -0.0084, 0.312, 0.2058], ["H", "2i", 0.0677, 0.4636, 0.4196], ["H", "2i", 0.0963, 0.1387, 0.7437], ["H", "2i", 0.2493, 0.3401, 0.2643], ["H", "2i", 0.2154, 0.0852, 0.4226], ["H", "2i", 0.2391, 0.3252, 0.5982], ["H", "2i", 0.2292, 0.6837, 0.453], ["H", "2i", 0.3393, 0.5319, 0.4568], ["H", "2i", 0.3161, 0.9326, 1.002], ["H", "2i", 0.3264, 0.6761, 0.1119], ["H", "2i", 0.3553, 0.0151, 0.8831], ["H", "2i", 0.3533, 0.1019, 0.6546], ["H", "2i", 0.4105, 0.6347, 0.6684], ["H", "2i", 0.4477, 0.7691, 0.8847], ["Cd", "1a", 0, 0, 0], ["C", "2i", 0.1507, 0.3972, 0.2149], ["C", "2i", 0.1819, 0.4104, 0.0873], ["C", "2i", 0.1727, 0.2748, 0.7737], ["C", "2i", 0.1908, 0.3511, 0.8948], ["C", "2i", 0.2093, 0.5592, 0.4092], ["C", "2i", 0.2518, 0.38, 0.6936], ["C", "2i", 0.2869, 0.5282, 0.9329], ["C", "2i", 0.3399, 0.048, 0.4576], ["C", "2i", 0.3405, 0.9819, 0.2316], ["C", "2i", 0.3486, 0.5562, 0.733], ["C", "2i", 0.3697, 0.6335, 0.8539], ["C", "2i", 0.4152, 0.0562, 0.5861], ["C", "2i", 0.424, 0.9916, 0.3705], ["O", "2i", 0.2156, 0.0477, 0.2005], ["O", "2i", 0.2009, 0.5608, 0.2803], ["O", "2i", 0.2478, 0.9524, 0.9206], ["O", "2i", 0.402, 0.9096, 0.154]], "relaxed_in": "r²SCAN+rVV10", "starting_structure": "a measured one from the Crystallography Open Database"}, "ground_state": {"method": "r²SCAN+rVV10", "program": "dft", "energy_above_hull_meV_per_atom": 161, "magnetic_order": "none"}, "notes_on_the_results": {"notes": ["By Löwdin's projections, N1's p orbital along the axis of Vzz holds 1.13 electrons, and the two across it 1.45 each on average; N2's p orbital along the axis of Vzz holds 1.52 electrons, and the two across it 1.25 each on average. These counts move charge from anions to cations, so they compare only between sites with like neighbours, and to about 0.03 electron. In our tests such counts followed large changes of a gradient, but not always those of about 10%.", "Where the asymmetry is near 1, Vzz's sign and axis say little."]}, "run_times": {"this_property": ["r²SCAN+rVV10 single point with electric field gradients (67 atoms, 60 k-points): 28 s on 16 vCPUs (AMD EPYC).", "r²SCAN+rVV10 single point (67 atoms, 60 k-points): 35 s on 16 vCPUs (AMD EPYC).", "Together these used 17 vCPU-minutes."]}}